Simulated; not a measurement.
{"formula": "Ti5Nb3", "space_group": "Pmm2", "property": "orbital make-up of the electronic states", "method": {"name": "r²SCAN, with Löwdin's projections of the states", "program": "our DFT code", "known_error": "In our tests on 61 crystals, our DFT code and VASP agreed within 0.05 eV on a centre and 1 point on a share nine times in ten, but another choice of orbitals often changes a share by 10 to 60% of itself, and typically moves a centre by 0.1 eV, or by 0.3 for an early metal's d and 0.7 for a metal's p."}, "notes": ["Our DFT code projects the states on free atoms' orbitals, made orthogonal by Löwdin's method, and our own script averages over energy, so counts and shares are approximate.", "A shell's centre is the mean energy of the middle 80% of its filled states, over all its element's atoms, and its marks are the means around their 10% and 90% points. Its count includes its share of the bonds, so a formally empty shell has one too.", "Energies are from the Fermi level, and states are counted down to −17 eV. A shell may have gaps between its marks, so its centre is a mean and needn't be a level. Weight in a distant band can pull a mark far out, and the centre too.", "Densities of states are of both spins, and are converged to about 5%, except beside narrow peaks and in dips. Those at the Fermi level are averaged over about 0.1 eV, so beside a steep edge they take in its tail.", "The rest of the states lies in shells that aren't named, such as most elements' outer s, or in no orbital, as between the atoms. Most metals' empty p shells aren't projected on, so their neighbours' counts and shares take in part of that weight."], "caution": "The crystal's structure or ground state is in some doubt; see the notes after the results.", "structure": {"cell": {"a": 3.283, "b": 6.551, "c": 6.576}, "sites": [["Ti", "1a", 0, 0, 0], ["Ti", "1a", 0, 0, 0.4697], ["Ti", "1b", 0, 0.5, 0.4835], ["Ti", "2h", 0.5, 0.2474, 0.7394], ["Nb", "1b", 0, 0.5, 0.9874], ["Nb", "2h", 0.5, 0.2557, 0.2321]], "relaxed_in": "r²SCAN", "starting_structure": "a calculated one from the Alexandria database"}, "values": {"filled_shells": {"Ti 3d": {"electrons_per_atom": 2.9, "centre_eV": -1.13, "lower_mark_eV": -2.6, "upper_mark_eV": -0.3}, "Nb 4d": {"electrons_per_atom": 4.5, "centre_eV": -1.63, "lower_mark_eV": -3.0, "upper_mark_eV": -0.4}}, "states_at_the_fermi_level_per_eV_per_atom": 1.14, "mean_states_per_eV_per_atom_in_ranges_from_the_fermi_level": {"−1.5 to 0 eV": 1.48, "−0.3 to 0 eV": 1.22, "0 to 0.3 eV": 1.25, "0 to 1.5 eV": 1.02}, "shares_at_the_fermi_level_percent": {"Ti 3d": 56, "Nb 4d": 27, "the rest": 16}, "states_at_the_fermi_level_per_eV_per_atom_of_its_element": {"Ti 3d": 1.02, "Nb 4d": 0.83}}, "ground_state": {"method": "r²SCAN", "program": "our DFT code", "energy_above_hull_meV_per_atom": 54, "magnetic_order": "antiferromagnetic"}, "notes_on_the_results": {"notes": ["Within 1.5 eV of the Fermi level the density of states, per eV and atom and averaged over about 0.1 eV, is highest (2.04) at −0.60 eV. It stays above half of that from −1.28 to +0.93 eV. Within 1.5 eV of the Fermi level it is lowest (0.45) at +1.25 eV.", "The remaining notes are on the crystal's structure and ground state.", "Only some starts reach its moments, and DFT often gives such a metal moments that the real one lacks, so this one's may not be real."]}, "run_times": {"this_property": ["Our DFT code, r²SCAN single point with density of states (16 atoms, 6×6×6 k-mesh, 1,210-point k-mesh for the density of states, spin-polarised): 4.1 min on 16 vCPUs (AMD EPYC)."]}}